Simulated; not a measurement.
{"property": "migration barrier of a dopant or an impurity", "host": "SiC", "host_structure": "3C", "guest": "H", "defect": "interstitial H", "charge": 1, "unpaired_electrons": 0, "choice_of_charge": "A rough first look in r²SCAN tried the charges +1 and −1. This one was taken as the lowest of those over part of the gap. It needn't be the stable one at a given Fermi level.", "definition": "The highest point of the lowest path that was found on which the guest can travel without end in at least one direction, counted from the defect's lowest form (a form is a relaxed local minimum), at a fixed charge and spin. As for diffusion in equilibrium, the path needn't pass through that form, though a guest that starts there has to get out of it first. The guest may take a host atom's site while that atom stays beside it (within 3.3 Å for the lowest form, unless the path has a lower one, and about 4.7 Å on the way, or 0.3 Å more in the larger cell). It leaves out the energy to form the defect, and any trapping at others.", "method": "Plane-wave PAW DFT in our DFT code, on the host's r²SCAN lattice, with the supercell fixed and all atoms free. Forms were relaxed from many starts and joined by climbing-image elastic bands, in r²SCAN at 420 eV, in 128 sites with one mean-value k-point. The search then went on from its low forms and hops in 250 sites with one mean-value k-point. In all it took 51 relaxations and 38 bands in r²SCAN. r²SCAN's barrier is from single points on the deciding structures, at 520 eV with 2×2×2 k-points. HSE06's adds to each of those the change from r²SCAN to HSE06 in the 128-site cell, where both relaxed the forms and the bands. HSE06 had no search of its own. The barrier has no spin polarisation. Single points at 420 eV, with the searches' k-points, then tested the lowest form and the highest saddle against r²SCAN's triplet and, if that lay under 2.5 eV above, against a start with opposite spins. Warnings about magnetism can come from those. A charged cell has a uniform background, and no correction, which would nearly cancel in a barrier. There is no zero-point, thermal, spin–orbit or added dispersion term.", "known_errors": "Against measured barriers of interstitials, r²SCAN missed 13 in covalent semiconductors, mostly silicon, by 0.11 eV on average (at worst 0.75 too low); 5 of H, Li and He in TiO₂, SnO₂ and In₂O₃ by 0.42 eV on average (at worst 1.15 too low); and 10 loosely measured ones, most in nitrides, by 0.43 eV on average (at worst 1.15 too low). HSE06 did about as well. None was of a halogen or in HfO₂, ZrO₂ or Al₂O₃, and a measured barrier can include trapping or be along a harder direction. The search can miss a lower form or path. A second one, with other random starts and twice the effort, moved 3 of 97 barriers by over 0.1 eV. VASP, on the same structures, came within 0.02 eV of 18 r²SCAN barriers of closed-shell defects in hosts with a gap, on average, and 0.11 at worst.", "migration_barrier_eV": {"r2SCAN": 0.55, "HSE06": 0.58}, "r2SCAN_barrier_is_for_travel": "in all three dimensions", "directions": {"about": "These are r²SCAN's as relaxed, and those by extent count from form A. Directions and planes are in the conventional cell, and stand for their equivalents, which together may span more dimensions than one path does. All but the lowest had a lighter search, and so are upper bounds.", "r2SCAN_barriers_by_extent_of_travel_eV": {"in all three dimensions": 0.53}}, "path": {"about": "Structures and energies here are r²SCAN's as relaxed, before the final single points, and energies count from form A. A letter stands for all of a form's copies by symmetry, and a hop may be taken either way. Up to five of the lowest forms are listed, with those on the path. Other atoms than those named may lie well off their sites.", "forms": {"A": {"r2SCAN_energy_eV": 0.0, "is": "H between the sites. Nearest to the guest are 1 C at 1.11 Å and 1 Si at 1.80 Å."}}, "hops": [{"hop": 1, "between": ["A", "A"], "largest_moves": "H by 1.0 Å", "r2SCAN_energies_along_it_eV": [0.0, 0.13, 0.53, 0.13, 0.0], "is_the_highest": true}, {"hop": 2, "between": ["A", "A"], "largest_moves": "H by 1.7 Å", "r2SCAN_energies_along_it_eV": [0.0, 0.03, 0.12, 0.04, 0.0]}], "a_sequence_of_hops_that_repeats": [1, 2], "at_the_highest_saddle": "Nearest to the guest are 2 C at 1.49 Å and 1 Si at 1.62 Å."}, "r2SCAN_as_relaxed_by_sites_in_the_supercell_eV": {"128": 0.57, "250": 0.53, "128, for the larger cell's form and saddle": 0.55}, "structures": {"about": "The cells are the host's r²SCAN ones. The atoms are those within 4.5 Å of the guest, in Å from it, as r²SCAN relaxed them. The saddle needn't lie beside the lowest form.", "space_group": "F-43m (216)", "conventional_cell_ang": [[4.356, 0.0, 0.0], [0.0, 4.356, 0.0], [0.0, 0.0, 4.356]], "supercell_ang": [[0.0, 10.891, 10.891], [10.891, 0.0, 10.891], [10.891, 10.891, 0.0]], "lowest_form": ["H 0.00 0.00 0.00", "C -0.43 -0.74 -0.71", "Si -1.71 0.40 0.43", "Si 0.66 0.37 -1.90", "Si 0.65 -1.92 0.40", "C -0.50 1.42 1.45", "C 1.69 1.42 -0.73", "C 1.69 -0.76 1.45", "Si 0.60 2.53 0.36", "Si 0.60 0.33 2.56", "Si 2.79 0.33 0.36", "Si -1.60 -1.84 -1.82", "C -2.69 1.44 -0.73", "C -2.69 -0.76 1.47", "C -0.49 1.43 -2.91", "C -0.49 -2.94 1.46", "C 1.71 -0.76 -2.92", "C 1.71 -2.95 -0.73", "Si -1.57 2.53 -1.81", "Si -1.57 -1.85 2.56", "C -0.49 3.61 -0.72", "C -0.49 -0.75 3.64", "Si 2.80 -1.84 -1.81", "Si -1.59 2.53 2.56", "C -2.66 -0.74 -2.89", "C -2.66 -2.92 -0.71", "C 3.87 -0.75 -0.72", "C -0.48 -2.91 -2.88", "Si 2.79 2.53 -1.82", "Si -3.77 0.34 -1.81", "Si 2.79 -1.84 2.55", "Si -3.77 -1.84 0.37", "C 1.69 3.60 1.46", "C 1.69 1.43 3.63", "Si -1.58 0.34 -4.00", "Si -1.58 -4.03 0.37", "C 3.87 1.43 1.45", "Si 0.61 -1.84 -4.00", "Si 0.61 -4.03 -1.81"], "highest_saddle": ["H 0.00 0.00 0.00", "C 0.32 -1.03 1.03", "C 0.32 1.03 -1.03", "Si 1.62 0.00 0.00", "Si -0.77 0.03 2.21", "Si -0.77 2.21 0.03", "Si -0.77 -2.21 -0.03", "Si -0.77 -0.03 -2.21", "C -1.85 1.10 1.10", "C -1.85 -1.10 -1.10", "Si -2.94 0.00 0.00", "C 2.56 1.11 1.11", "C 2.56 -1.11 -1.11", "Si 1.45 2.17 -2.17", "Si 1.45 -2.17 2.17", "Si 1.44 2.19 2.19", "Si 1.44 -2.19 -2.19", "C 0.35 1.09 3.27", "C 0.35 3.27 1.09", "C 0.35 -1.09 -3.27", "C 0.35 -3.27 -1.09", "C -1.83 -1.09 3.27", "C -1.83 3.27 -1.09", "C -1.83 -3.27 1.09", "C -1.83 1.09 -3.27", "Si -2.92 -2.18 2.18", "Si -2.92 2.18 -2.18", "Si 3.65 0.00 2.19", "Si 3.65 2.19 0.00", "Si 3.65 -2.19 0.00", "Si 3.65 0.00 -2.19", "C 2.52 -1.08 3.26", "C 2.52 3.26 -1.08", "C 2.52 -3.26 1.08", "C 2.52 1.08 -3.26", "Si -2.94 2.19 2.19", "Si -2.94 -2.19 -2.19", "C -4.01 -1.09 1.09", "C -4.01 1.09 -1.09"]}, "warnings_in_any_run_including_those_set_aside": {"cutoff_below_recommended": "The cutoff of 420 eV is below the recommended 500 eV.", "barrier_in_doubt": "The path is highest at an end point, so it has no barrier, to the accuracy of force_tolerance.", "neb_end_point": "The first end point has a residual force of 0.0636 eV/Å, so the barrier from this end point is underestimated.", "lost_moment": "An atom or the cell lost its initial magnetic moment."}, "run_times": ["a first look at one charge, with several r²SCAN relaxations side by side, in our DFT code (129 atoms): 101 s on 16 vCPUs (AMD EPYC).", "a stretch of the search, which is many r²SCAN relaxations and elastic bands, in our DFT code, 2 runs (129 to 251 atoms): 1,047 to 1,952 s each on 16 vCPUs (AMD EPYC).", "r²SCAN single point, in our DFT code, 2 runs (129 atoms): 18 to 19 s each on 16 vCPUs (AMD EPYC).", "r²SCAN single point, at the higher cutoff and on the finer mesh, in our DFT code, 2 runs (251 atoms): 102 to 105 s each on 16 vCPUs (AMD EPYC).", "relaxations in r²SCAN and then in HSE06, in our DFT code (129 atoms): 176 s on 16 vCPUs (Intel Xeon).", "elastic bands in r²SCAN and then in HSE06, with their ends' relaxations, in our DFT code (129 atoms): 317 s on 16 vCPUs (AMD EPYC).", "HSE06 single point, in our DFT code (129 atoms): 57 s on 16 vCPUs (AMD EPYC).", "r²SCAN single points that test a closed shell against spin-polarised states, in our DFT code (251 atoms): 272 s on 16 vCPUs (AMD EPYC).", "r²SCAN and HSE06 single points that test a closed shell against spin-polarised states, in our DFT code, 2 runs (129 atoms): 325 to 329 s each on 16 vCPUs (AMD EPYC)."]}